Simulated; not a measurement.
{"material": "amorphous Hf₀.₈Al₀.₂O₁.₉ on GaSb", "family": "amorphous insulators on silicon, germanium and other cubic channels", "design": {"channel": "GaSb", "host": "Hf", "guest": "Al", "share": 0.2, "nitrogen": 0}, "what": "one periodic stack of amorphous Hf₀.₈Al₀.₂O₁.₉ and GaSb(001), with two interfaces", "formula": "Al10Ga48Hf40O107Sb40", "method": "A stack is periodic, with two abrupt interfaces on GaSb(001), and has no native oxide, interlayer, hydrogen or fixed charge. Both of the channel's faces end in Ga. The insulator has just enough extra anions to take the electrons of the faces' cut bonds. The insulator was melted and quenched between the faces by the learned potential PET-MAD, with every mass set to 25 u, under restraints that keep the channel whole, its back bonds free of anions, the anions apart and the film unpolarised. Then r²SCAN relaxed it for up to about eight steps at one k-point, with the channel's inner planes held, and lined up the two sides by the potentials at their atoms. The insulator's edges are medians over 6 cells of the glass alone, which PET-MAD quenched and r²SCAN relaxed. They are from PBE0 with 1/ε∞ of exact exchange, in one snapshot of PET-MAD's zero-point and 300 K vibrations. The channel's edges are HSE06's at r²SCAN's lattice, with the valence edge raised as spin–orbit coupling raises r²SCAN's. The code is our DFT code, but for the channel's lattice and spin–orbit shift and the glass's ε∞, which are VASP's.", "check_against_measurements": {"summary": "This method failed its check, against internal photoemission from one group on 12 channels and photoemission from seven groups on silicon. Between channels, a change in the insulator's conduction edge over the channel's valence edge was 0.68 eV off (root mean square), where 0.5 was allowed and predicting no change gives 0.70. A change of insulator was 0.69 eV off for electrons, against 0.64, and 0.87 for holes, against 0.92. Without silica, both were about twice as far off as predicting no change. Against internal photoemission, the conduction edges of insulators other than silica lay 0.5 eV too low on silicon, on average, and 0.5 eV too high on germanium. Barriers for holes were 0.7 eV too high on average, and Al₂O₃'s and HfO₂'s on silicon 0.9 to 2.3 eV too high. Nine of the alloy channels weren't compared, SiGe among them. The channel's gap, which the barrier for electrons subtracts, is unchecked, as are the density, the permittivity and the bonds.", "properties": {}}, "caveats": ["The potential feels no long-range field, and it sets where the ions near the interface end up, and so the interface's dipole. Melting eight pairs again in r²SCAN moved their mean barriers by up to 0.7 eV, and the standard errors leave that out.", "A stack has a gap if r²SCAN gives it over 0.3 eV at its one k-point. The others are averaged in, and the mean is unsound if they are the majority.", "By our own rule, a cell is partly crystallised if its cations' strongest Bragg peak is over half a perfect crystal's. Glassy ones have 0.15 to 0.4 of it, and some lie between.", "The hybrid's gaps of these glasses can miss those of real films by about 2 eV either way. Silica's is 9.9 eV against a measured 8.9 (Afanas'ev and Stesmans, 2000)."], "this_stack": {"electron_barrier_ev": 2.475, "hole_barrier_ev": 3.398, "r2scan_gap_at_one_k_point_ev": 0.988}, "mean_of_all_stacks": {"electron_barrier_ev": 2.382, "hole_barrier_ev": 3.492, "percent_with_a_gap": 100.0}, "partly_crystallised": false, "strongest_bragg_peak_of_the_cations": 0.212, "mean_atom_of_the_channel_faces": {"bonds_to_insulator_anions": 1.938, "bonds_to_insulator_cations": 0.062, "bonds_along_the_face": 0.0, "share_with_under_four_bonds": 0.062}, "largest_force_left_ev_angstrom": 0.073, "quench_ps": 13.8, "structure_from_learned_potential": {"lattice_angstrom": [[12.272, 0.0, 0.0], [0.0, 12.272, 0.0], [0.0, 0.0, 31.001]], "sites_fractional": [["Ga", 0.9439, 0.9735, 0.4901], ["Ga", 0.2333, 0.265, 0.5092], ["Ga", 0.9565, 0.4398, 0.4895], ["Ga", 0.2248, 0.7867, 0.4997], ["Ga", 0.5618, 0.0753, 0.5102], ["Ga", 0.7515, 0.2643, 0.4882], ["Ga", 0.5109, 0.5491, 0.4922], ["Ga", 0.734, 0.7276, 0.4857], ["Sb", 0.1236, 0.3649, 0.445], ["Sb", 0.3827, 0.1388, 0.4594], ["Sb", 0.1143, 0.8958, 0.4434], ["Sb", 0.3568, 0.6478, 0.4495], ["Sb", 0.613, 0.3894, 0.4452], ["Sb", 0.8574, 0.1229, 0.4394], ["Sb", 0.6185, 0.8906, 0.4522], ["Sb", 0.8823, 0.6146, 0.4446], ["Ga", 0.9973, 0.2423, 0.395], ["Ga", 0.2596, 0.0111, 0.3996], ["Ga", 0.0037, 0.752, 0.3965], ["Ga", 0.251, 0.5024, 0.398], ["Ga", 0.4946, 0.252, 0.399], ["Ga", 0.7403, 0.991, 0.3939], ["Ga", 0.499, 0.7566, 0.399], ["Ga", 0.7482, 0.4998, 0.3955], ["Sb", 0.125, 0.125, 0.3464], ["Sb", 0.375, 0.375, 0.3464], ["Sb", 0.125, 0.625, 0.3464], ["Sb", 0.375, 0.875, 0.3464], ["Sb", 0.625, 0.125, 0.3464], ["Sb", 0.875, 0.375, 0.3464], ["Sb", 0.625, 0.625, 0.3464], ["Sb", 0.875, 0.875, 0.3464], ["Ga", 0.0, 0.0, 0.2969], ["Ga", 0.25, 0.25, 0.2969], ["Ga", 0.0, 0.5, 0.2969], ["Ga", 0.25, 0.75, 0.2969], ["Ga", 0.5, 0.0, 0.2969], ["Ga", 0.75, 0.25, 0.2969], ["Ga", 0.5, 0.5, 0.2969], ["Ga", 0.75, 0.75, 0.2969], ["Sb", 0.125, 0.375, 0.2474], ["Sb", 0.375, 0.125, 0.2474], ["Sb", 0.125, 0.875, 0.2474], ["Sb", 0.375, 0.625, 0.2474], ["Sb", 0.625, 0.375, 0.2474], ["Sb", 0.875, 0.125, 0.2474], ["Sb", 0.625, 0.875, 0.2474], ["Sb", 0.875, 0.625, 0.2474], ["Ga", 0.0, 0.25, 0.1979], ["Ga", 0.25, 0.0, 0.1979], ["Ga", 0.0, 0.75, 0.1979], ["Ga", 0.25, 0.5, 0.1979], ["Ga", 0.5, 0.25, 0.1979], ["Ga", 0.75, 0.0, 0.1979], ["Ga", 0.5, 0.75, 0.1979], ["Ga", 0.75, 0.5, 0.1979], ["Sb", 0.125, 0.125, 0.1484], ["Sb", 0.375, 0.375, 0.1484], ["Sb", 0.125, 0.625, 0.1484], ["Sb", 0.375, 0.875, 0.1484], ["Sb", 0.625, 0.125, 0.1484], ["Sb", 0.875, 0.375, 0.1484], ["Sb", 0.625, 0.625, 0.1484], ["Sb", 0.875, 0.875, 0.1484], ["Ga", 0.0053, 0.9971, 0.0982], ["Ga", 0.2506, 0.2502, 0.1008], ["Ga", 0.005, 0.5011, 0.0986], ["Ga", 0.2539, 0.7474, 0.0948], ["Ga", 0.5036, 0.997, 0.1018], ["Ga", 0.7492, 0.2516, 0.0996], ["Ga", 0.511, 0.4984, 0.095], ["Ga", 0.7497, 0.7453, 0.0972], ["Sb", 0.1462, 0.3878, 0.051], ["Sb", 0.3793, 0.122, 0.0563], ["Sb", 0.1297, 0.879, 0.0443], ["Sb", 0.3987, 0.637, 0.0439], ["Sb", 0.6493, 0.3768, 0.0434], ["Sb", 0.8868, 0.1374, 0.0537], ["Sb", 0.6302, 0.8851, 0.0492], ["Sb", 0.8792, 0.6188, 0.0467], ["Ga", 0.0145, 0.2648, 0.0074], ["Ga", 0.2779, 0.995, 0.0002], ["Ga", 0.9737, 0.7736, 0.0012], ["Ga", 0.307, 0.4746, 0.0015], ["Ga", 0.5011, 0.2488, 0.0087], ["Ga", 0.7805, 0.9989, 0.0075], ["Ga", 0.4936, 0.8021, 0.9916], ["Ga", 0.8186, 0.4606, 0.9903], ["O", 0.7228, 0.7212, 0.9353], ["O", 0.2932, 0.3588, 0.5532], ["O", 0.5014, 0.8823, 0.8362], ["Al", 0.1734, 0.9956, 0.7716], ["Hf", 0.5466, 0.0478, 0.8321], ["O", 0.4968, 0.6806, 0.6849], ["O", 0.641, 0.624, 0.5134], ["Hf", 0.0589, 0.5175, 0.8246], ["Hf", 0.0044, 0.7196, 0.8828], ["O", 0.2196, 0.0634, 0.605], ["O", 0.5336, 0.0385, 0.8965], ["Hf", 0.9853, 0.7902, 0.5653], ["Hf", 0.8127, 0.8498, 0.9284], ["O", 0.3142, 0.5148, 0.9426], ["Hf", 0.0271, 0.1289, 0.8452], ["O", 0.5217, 0.3864, 0.6764], ["O", 0.9022, 0.847, 0.6898], ["O", 0.2295, 0.2624, 0.7225], ["O", 0.0376, 0.1108, 0.7123], ["O", 0.1012, 0.4393, 0.6236], ["O", 0.7229, 0.0461, 0.6048], ["O", 0.4484, 0.7003, 0.7871], ["Hf", 0.924, 0.204, 0.6631], ["Hf", 0.4584, 0.4234, 0.9258], ["Al", 0.2586, 0.4322, 0.7812], ["O", 0.2325, 0.5385, 0.8188], ["O", 0.4123, 0.9395, 0.6308], ["Hf", 0.0794, 0.2522, 0.7525], ["Hf", 0.2722, 0.9033, 0.6035], ["Al", 0.6039, 0.7808, 0.6855], ["O", 0.6738, 0.3648, 0.5754], ["O", 0.7402, 0.0053, 0.9486], ["O", 0.7074, 0.8905, 0.8757], ["O", 0.1146, 0.4069, 0.7767], ["O", 0.7087, 0.6995, 0.7801], ["Al", 0.1124, 0.5885, 0.5491], ["O", 0.8915, 0.8447, 0.5173], ["O", 0.6693, 0.1484, 0.8505], ["O", 0.4769, 0.5079, 0.5488], ["O", 0.0297, 0.475, 0.5406], ["O", 0.5643, 0.8627, 0.7314], ["O", 0.4726, 0.0346, 0.7713], ["O", 0.1328, 0.0633, 0.891], ["O", 0.8686, 0.8824, 0.9909], ["O", 0.5846, 0.5129, 0.9252], ["Hf", 0.4015, 0.1254, 0.9144], ["O", 0.1712, 0.145, 0.7922], ["O", 0.2329, 0.7551, 0.6305], ["Hf", 0.6592, 0.5204, 0.569], ["O", 0.9085, 0.5129, 0.7888], ["Al", 0.8236, 0.4278, 0.8239], ["O", 0.5731, 0.1976, 0.6246], ["O", 0.8881, 0.6295, 0.7288], ["O", 0.3338, 0.4689, 0.7351], ["Hf", 0.9402, 0.9567, 0.7353], ["Hf", 0.2745, 0.5797, 0.8831], ["O", 0.6459, 0.8864, 0.6496], ["Hf", 0.8692, 0.4552, 0.7249], ["Hf", 0.6685, 0.1337, 0.919], ["O", 0.0359, 0.6374, 0.5953], ["Hf", 0.8682, 0.6838, 0.7912], ["O", 0.5639, 0.0805, 0.6878], ["O", 0.8167, 0.5516, 0.578], ["O", 0.7247, 0.4349, 0.7014], ["Hf", 0.8223, 0.9472, 0.8304], ["Hf", 0.6062, 0.2414, 0.6919], ["O", 0.3355, 0.7227, 0.8926], ["O", 0.5397, 0.5433, 0.7456], ["O", 0.3, 0.2347, 0.647], ["O", 0.2798, 0.9271, 0.8024], ["O", 0.8077, 0.4805, 0.9307], ["O", 0.7134, 0.683, 0.6811], ["Hf", 0.183, 0.7973, 0.6955], ["O", 0.2423, 0.5754, 0.5717], ["O", 0.9339, 0.3649, 0.9757], ["O", 0.1358, 0.8092, 0.8875], ["O", 0.3245, 0.7956, 0.7314], ["Al", 0.3743, 0.8406, 0.9203], ["O", 0.9466, 0.4448, 0.8617], ["O", 0.8464, 0.6642, 0.8592], ["Al", 0.3529, 0.4798, 0.5747], ["O", 0.0736, 0.9802, 0.8171], ["O", 0.3173, 0.4492, 0.6316], ["Hf", 0.6502, 0.0114, 0.7347], ["Hf", 0.714, 0.2188, 0.5946], ["O", 0.414, 0.3641, 0.9856], ["O", 0.671, 0.1764, 0.7515], ["O", 0.5935, 0.6808, 0.8618], ["Hf", 0.1773, 0.5982, 0.6378], ["Al", 0.5821, 0.8171, 0.8779], ["Hf", 0.1963, 0.9344, 0.861], ["O", 0.0344, 0.2446, 0.8948], ["O", 0.0986, 0.7095, 0.5209], ["O", 0.3791, 0.448, 0.8687], ["O", 0.9064, 0.5163, 0.66], ["Al", 0.1585, 0.1784, 0.9254], ["O", 0.0799, 0.91, 0.581], ["O", 0.3349, 0.9621, 0.8945], ["O", 0.6779, 0.1733, 0.528], ["Hf", 0.2017, 0.105, 0.6728], ["O", 0.3229, 0.3172, 0.8022], ["Hf", 0.7897, 0.2012, 0.8026], ["Hf", 0.9347, 0.457, 0.5996], ["Hf", 0.8947, 0.3333, 0.9093], ["Hf", 0.5959, 0.6114, 0.8017], ["O", 0.5346, 0.163, 0.9605], ["Hf", 0.3633, 0.3526, 0.6883], ["O", 0.953, 0.7357, 0.9437], ["O", 0.2692, 0.0519, 0.7306], ["O", 0.5954, 0.562, 0.6218], ["O", 0.5153, 0.8182, 0.9296], ["O", 0.8028, 0.3066, 0.8545], ["O", 0.8683, 0.7974, 0.6119], ["Hf", 0.7133, 0.5902, 0.8971], ["O", 0.086, 0.204, 0.6376], ["O", 0.9639, 0.3204, 0.7093], ["O", 0.285, 0.0989, 0.9574], ["O", 0.0978, 0.8969, 0.7395], ["O", 0.3562, 0.8718, 0.9771], ["O", 0.7591, 0.2236, 0.6639], ["O", 0.8925, 0.2972, 0.609], ["O", 0.8516, 0.3554, 0.5127], ["Hf", 0.3482, 0.1657, 0.7691], ["O", 0.4459, 0.2406, 0.7262], ["O", 0.2479, 0.6266, 0.6952], ["O", 0.702, 0.5076, 0.8346], ["O", 0.1385, 0.2217, 0.5546], ["O", 0.2734, 0.2384, 0.8957], ["O", 0.5203, 0.0231, 0.5607], ["O", 0.9694, 0.2335, 0.8003], ["O", 0.9742, 0.0686, 0.5329], ["O", 0.7755, 0.2405, 0.9353], ["O", 0.6765, 0.9784, 0.7983], ["Hf", 0.4274, 0.8666, 0.7757], ["Hf", 0.0605, 0.0797, 0.5839], ["O", 0.0607, 0.6927, 0.6752], ["Hf", 0.8925, 0.6868, 0.6682], ["O", 0.7937, 0.0117, 0.701], ["O", 0.0983, 0.1807, 0.9754], ["O", 0.1104, 0.5808, 0.8859], ["O", 0.9161, 0.868, 0.8776], ["O", 0.4783, 0.2785, 0.8955], ["Hf", 0.8085, 0.9396, 0.6404], ["Al", 0.3656, 0.2972, 0.856], ["O", 0.935, 0.0561, 0.6301], ["O", 0.7991, 0.3505, 0.7742], ["O", 0.875, 0.0865, 0.8584], ["O", 0.8861, 0.8487, 0.7827], ["Hf", 0.6113, 0.5399, 0.6838], ["O", 0.409, 0.1524, 0.8359], ["O", 0.0292, 0.6761, 0.816], ["Hf", 0.5516, 0.0198, 0.6227], ["Hf", 0.3918, 0.6342, 0.7298], ["Hf", 0.1967, 0.3125, 0.6058], ["O", 0.2919, 0.8529, 0.5436], ["O", 0.187, 0.9404, 0.6649], ["O", 0.8651, 0.0571, 0.7783]]}, "structure_after_r2scan": {"lattice_angstrom": [[12.272, 0.0, 0.0], [0.0, 12.272, 0.0], [0.0, 0.0, 31.001]], "sites_fractional": [["Ga", 0.944, 0.9725, 0.4889], ["Ga", 0.2324, 0.2602, 0.5085], ["Ga", 0.9551, 0.4365, 0.488], ["Ga", 0.2242, 0.7811, 0.4991], ["Ga", 0.5598, 0.0708, 0.51], ["Ga", 0.7483, 0.2627, 0.4889], ["Ga", 0.5051, 0.5433, 0.4914], ["Ga", 0.7259, 0.7204, 0.4841], ["Sb", 0.1224, 0.3607, 0.4445], ["Sb", 0.3836, 0.1385, 0.4596], ["Sb", 0.1149, 0.8945, 0.4435], ["Sb", 0.3545, 0.6452, 0.4488], ["Sb", 0.612, 0.3877, 0.4452], ["Sb", 0.8543, 0.1213, 0.4396], ["Sb", 0.6169, 0.8883, 0.4523], ["Sb", 0.8805, 0.6143, 0.445], ["Ga", 0.9949, 0.2395, 0.3949], ["Ga", 0.259, 0.0104, 0.3994], ["Ga", 0.0031, 0.7515, 0.3967], ["Ga", 0.2484, 0.4998, 0.3978], ["Ga", 0.4941, 0.2509, 0.3984], ["Ga", 0.7389, 0.9894, 0.3935], ["Ga", 0.4972, 0.755, 0.3986], ["Ga", 0.7479, 0.4993, 0.3953], ["Sb", 0.125, 0.125, 0.3464], ["Sb", 0.375, 0.375, 0.3464], ["Sb", 0.125, 0.625, 0.3464], ["Sb", 0.375, 0.875, 0.3464], ["Sb", 0.625, 0.125, 0.3464], ["Sb", 0.875, 0.375, 0.3464], ["Sb", 0.625, 0.625, 0.3464], ["Sb", 0.875, 0.875, 0.3464], ["Ga", 0.0, 0.0, 0.2969], ["Ga", 0.25, 0.25, 0.2969], ["Ga", 0.0, 0.5, 0.2969], ["Ga", 0.25, 0.75, 0.2969], ["Ga", 0.5, 0.0, 0.2969], ["Ga", 0.75, 0.25, 0.2969], ["Ga", 0.5, 0.5, 0.2969], ["Ga", 0.75, 0.75, 0.2969], ["Sb", 0.125, 0.375, 0.2474], ["Sb", 0.375, 0.125, 0.2474], ["Sb", 0.125, 0.875, 0.2474], ["Sb", 0.375, 0.625, 0.2474], ["Sb", 0.625, 0.375, 0.2474], ["Sb", 0.875, 0.125, 0.2474], ["Sb", 0.625, 0.875, 0.2474], ["Sb", 0.875, 0.625, 0.2474], ["Ga", 0.0, 0.25, 0.1979], ["Ga", 0.25, 0.0, 0.1979], ["Ga", 0.0, 0.75, 0.1979], ["Ga", 0.25, 0.5, 0.1979], ["Ga", 0.5, 0.25, 0.1979], ["Ga", 0.75, 0.0, 0.1979], ["Ga", 0.5, 0.75, 0.1979], ["Ga", 0.75, 0.5, 0.1979], ["Sb", 0.125, 0.125, 0.1484], ["Sb", 0.375, 0.375, 0.1484], ["Sb", 0.125, 0.625, 0.1484], ["Sb", 0.375, 0.875, 0.1484], ["Sb", 0.625, 0.125, 0.1484], ["Sb", 0.875, 0.375, 0.1484], ["Sb", 0.625, 0.625, 0.1484], ["Sb", 0.875, 0.875, 0.1484], ["Ga", 0.0048, 0.9961, 0.0981], ["Ga", 0.2498, 0.2503, 0.1009], ["Ga", 0.0039, 0.5022, 0.0985], ["Ga", 0.253, 0.7469, 0.0948], ["Ga", 0.503, 0.9971, 0.1016], ["Ga", 0.7501, 0.2505, 0.0995], ["Ga", 0.511, 0.4989, 0.0946], ["Ga", 0.7487, 0.744, 0.0965], ["Sb", 0.1424, 0.3855, 0.0506], ["Sb", 0.3746, 0.1183, 0.056], ["Sb", 0.1251, 0.8741, 0.0438], ["Sb", 0.3954, 0.6339, 0.0428], ["Sb", 0.6457, 0.3724, 0.0429], ["Sb", 0.8847, 0.1339, 0.0529], ["Sb", 0.6258, 0.8822, 0.048], ["Sb", 0.8741, 0.6134, 0.0455], ["Ga", 0.0112, 0.262, 0.0068], ["Ga", 0.2738, 0.9886, 0.0005], ["Ga", 0.9668, 0.7698, 0.0008], ["Ga", 0.3025, 0.4701, 0.0013], ["Ga", 0.4961, 0.2446, 0.0086], ["Ga", 0.7764, 0.9959, 0.0069], ["Ga", 0.4889, 0.7969, 0.9907], ["Ga", 0.8114, 0.4537, 0.9895], ["O", 0.7156, 0.7163, 0.9342], ["O", 0.2903, 0.353, 0.5525], ["O", 0.4945, 0.8758, 0.8354], ["Al", 0.1669, 0.988, 0.771], ["Hf", 0.54, 0.0409, 0.8314], ["O", 0.4904, 0.6733, 0.6835], ["O", 0.6355, 0.6179, 0.512], ["Hf", 0.052, 0.5118, 0.8239], ["Hf", 0.9959, 0.7138, 0.8824], ["O", 0.2166, 0.0561, 0.6048], ["O", 0.5264, 0.0328, 0.8959], ["Hf", 0.9838, 0.7848, 0.5632], ["Hf", 0.8053, 0.8454, 0.928], ["O", 0.3059, 0.5086, 0.9422], ["Hf", 0.0221, 0.1238, 0.8439], ["O", 0.5161, 0.3796, 0.6765], ["O", 0.8953, 0.8381, 0.6888], ["O", 0.2241, 0.2565, 0.7223], ["O", 0.0323, 0.1045, 0.7109], ["O", 0.0961, 0.4314, 0.6221], ["O", 0.7181, 0.0394, 0.6038], ["O", 0.4433, 0.6943, 0.7861], ["Hf", 0.9195, 0.1961, 0.6621], ["Hf", 0.451, 0.4178, 0.9252], ["Al", 0.2517, 0.4259, 0.7809], ["O", 0.2254, 0.5322, 0.8184], ["O", 0.4087, 0.932, 0.6305], ["Hf", 0.0734, 0.2461, 0.7512], ["Hf", 0.2687, 0.8959, 0.603], ["Al", 0.5978, 0.7733, 0.6841], ["O", 0.6717, 0.3568, 0.5728], ["O", 0.7349, 0.0021, 0.9478], ["O", 0.6996, 0.8854, 0.875], ["O", 0.1085, 0.3997, 0.7762], ["O", 0.7019, 0.6913, 0.7789], ["Al", 0.1098, 0.5827, 0.5485], ["O", 0.8939, 0.8434, 0.5157], ["O", 0.6629, 0.1413, 0.8496], ["O", 0.4727, 0.5005, 0.5478], ["O", 0.0271, 0.4695, 0.5396], ["O", 0.5583, 0.8557, 0.7299], ["O", 0.4663, 0.0276, 0.7706], ["O", 0.1268, 0.0579, 0.8902], ["O", 0.8646, 0.88, 0.9898], ["O", 0.5773, 0.5068, 0.9235], ["Hf", 0.3947, 0.119, 0.9145], ["O", 0.1636, 0.1377, 0.7913], ["O", 0.2278, 0.748, 0.6302], ["Hf", 0.6548, 0.5123, 0.5673], ["O", 0.9031, 0.506, 0.7875], ["Al", 0.8179, 0.4206, 0.8225], ["O", 0.5698, 0.1919, 0.6239], ["O", 0.8816, 0.6224, 0.7271], ["O", 0.3277, 0.4616, 0.7351], ["Hf", 0.9331, 0.9479, 0.7345], ["Hf", 0.2661, 0.573, 0.883], ["O", 0.6415, 0.8779, 0.648], ["Hf", 0.8654, 0.4485, 0.7233], ["Hf", 0.6603, 0.1289, 0.9181], ["O", 0.0323, 0.6309, 0.5941], ["Hf", 0.8617, 0.6761, 0.7894], ["O", 0.5593, 0.0727, 0.6869], ["O", 0.8121, 0.5448, 0.5769], ["O", 0.721, 0.4306, 0.7002], ["Hf", 0.8155, 0.9403, 0.8295], ["Hf", 0.6005, 0.2336, 0.691], ["O", 0.3271, 0.716, 0.8925], ["O", 0.5336, 0.537, 0.7446], ["O", 0.2943, 0.2272, 0.647], ["O", 0.2733, 0.9209, 0.802], ["O", 0.8015, 0.4764, 0.93], ["O", 0.7072, 0.6757, 0.6797], ["Hf", 0.177, 0.7893, 0.6946], ["O", 0.2391, 0.5687, 0.5715], ["O", 0.9274, 0.3597, 0.9749], ["O", 0.1271, 0.8041, 0.8873], ["O", 0.3177, 0.7879, 0.7309], ["Al", 0.3662, 0.8338, 0.9201], ["O", 0.9389, 0.4392, 0.8607], ["O", 0.8391, 0.6587, 0.8577], ["Al", 0.3493, 0.4735, 0.5744], ["O", 0.0664, 0.9734, 0.8164], ["O", 0.3129, 0.4406, 0.6311], ["Hf", 0.6455, 0.0037, 0.7338], ["Hf", 0.7111, 0.2117, 0.594], ["O", 0.4086, 0.36, 0.9855], ["O", 0.6646, 0.1687, 0.7506], ["O", 0.5879, 0.6755, 0.8605], ["Hf", 0.1713, 0.5909, 0.6373], ["Al", 0.5748, 0.811, 0.8772], ["Hf", 0.1891, 0.9282, 0.8605], ["O", 0.0276, 0.2391, 0.8935], ["O", 0.098, 0.7038, 0.52], ["O", 0.3701, 0.441, 0.8685], ["O", 0.9032, 0.5085, 0.6582], ["Al", 0.1506, 0.1742, 0.9238], ["O", 0.0781, 0.904, 0.5788], ["O", 0.327, 0.955, 0.8943], ["O", 0.6765, 0.1663, 0.5275], ["Hf", 0.1959, 0.0972, 0.6721], ["O", 0.3157, 0.3104, 0.8019], ["Hf", 0.7831, 0.1946, 0.8016], ["Hf", 0.9299, 0.4486, 0.5974], ["Hf", 0.8871, 0.3286, 0.9085], ["Hf", 0.5893, 0.604, 0.8009], ["O", 0.5276, 0.1571, 0.9603], ["Hf", 0.3574, 0.3451, 0.6884], ["O", 0.9449, 0.7302, 0.9431], ["O", 0.2625, 0.0451, 0.7302], ["O", 0.5922, 0.5513, 0.6206], ["O", 0.5079, 0.8117, 0.9288], ["O", 0.797, 0.3, 0.8532], ["O", 0.8665, 0.7913, 0.6102], ["Hf", 0.7068, 0.5852, 0.896], ["O", 0.0813, 0.1971, 0.636], ["O", 0.9594, 0.3135, 0.7079], ["O", 0.2809, 0.0922, 0.9577], ["O", 0.0918, 0.89, 0.7387], ["O", 0.3509, 0.8651, 0.977], ["O", 0.7549, 0.2171, 0.6637], ["O", 0.8873, 0.2885, 0.6077], ["O", 0.8519, 0.3515, 0.5124], ["Hf", 0.342, 0.1586, 0.7688], ["O", 0.4397, 0.2318, 0.7253], ["O", 0.2422, 0.6186, 0.6944], ["O", 0.6968, 0.5011, 0.8336], ["O", 0.1386, 0.2134, 0.5534], ["O", 0.2665, 0.2321, 0.8952], ["O", 0.5163, 0.018, 0.56], ["O", 0.9627, 0.2262, 0.7985], ["O", 0.9696, 0.0665, 0.5325], ["O", 0.7655, 0.238, 0.9341], ["O", 0.6697, 0.9712, 0.7975], ["Hf", 0.4207, 0.8601, 0.7748], ["Hf", 0.0575, 0.0736, 0.583], ["O", 0.0549, 0.6848, 0.6746], ["Hf", 0.8865, 0.6789, 0.6661], ["O", 0.7883, 0.0029, 0.6997], ["O", 0.0938, 0.1788, 0.974], ["O", 0.1022, 0.5745, 0.8854], ["O", 0.9077, 0.8618, 0.8768], ["O", 0.4713, 0.2729, 0.8954], ["Hf", 0.8042, 0.9316, 0.6389], ["Al", 0.3594, 0.2903, 0.8557], ["O", 0.9304, 0.0483, 0.6289], ["O", 0.7935, 0.3439, 0.7728], ["O", 0.8698, 0.0803, 0.8561], ["O", 0.879, 0.8413, 0.7818], ["Hf", 0.6053, 0.5321, 0.6829], ["O", 0.4026, 0.1466, 0.8353], ["O", 0.0216, 0.6701, 0.8151], ["Hf", 0.5477, 0.0127, 0.622], ["Hf", 0.3862, 0.6278, 0.729], ["Hf", 0.1936, 0.3054, 0.6051], ["O", 0.2914, 0.8453, 0.5434], ["O", 0.1821, 0.9327, 0.6641], ["O", 0.8571, 0.05, 0.7765]]}, "definitions": "The barrier for holes is the channel's valence edge less the insulator's, and that for electrons is the insulator's conduction edge less the channel's. By our own rule, the glass's valence edge passes over one filled level for every 20 anions, which in oxides usually puts it 0.2 to 0.7 eV under the highest, and with nitrogen can put it further. Its conduction edge passes over up to as many empty levels that are spread over fewer than ten atoms.", "run_times": ["r²SCAN and HSE06 on the channel's crystal in our DFT code (8 atoms): 64 s on 16 vCPUs (AMD EPYC).", "melt, quench and vibrations of the glass with PET-MAD, 6 runs (116 atoms): 1,861 to 2,797 s each on 4 vCPUs (AMD EPYC).", "r²SCAN relaxation of the glass in our DFT code, 6 runs (116 atoms): 190 to 754 s each on 16 vCPUs (AMD EPYC, Intel Xeon).", "levels of the glass in our DFT code, once with HSE06 and twice with dielectric-dependent PBE0, 6 runs (116 atoms): 586 to 992 s each on 16 vCPUs (AMD EPYC, Intel Xeon).", "melt and quench of the insulator on the channel with PET-MAD, 10 runs (245 atoms): 1,078 to 1,524 s each on 16 vCPUs (AMD EPYC).", "r²SCAN relaxation of the stack in our DFT code, 10 runs (245 atoms): 314 to 802 s each on 16 vCPUs (AMD EPYC, Intel Xeon)."]}